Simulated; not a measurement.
{"material": "amorphous Ge₅₀As₁₄Te₂₆Se₁₀", "family": "selector and phase-change alloys", "design": {"base": "Ge", "second": "Te", "second_percent": 26, "third": "As", "third_percent": 14, "fourth": "Se", "fourth_percent": 10}, "nominal_atomic_percent": {"As": 14.0, "Ge": 50.0, "Se": 10.0, "Te": 26.0}, "method": "One cell of this glass, which learned potentials quenched from the melt and DFT then relaxed. One cell's values scatter about the glass's. The melts were cooled under a load, which was chosen to bring six trial glasses near their measured densities. So fast a quench leaves more disorder than a real glass has, and the composition may really crystallise or unmix. VASP then calculated the cells in r²SCAN+rVV10 at one k-point, without spin. A cell counts as relaxed if no force is over 0.15 eV/Å. A learned potential proposes how the ions follow a strain or a field, and directions in which it slides are pinned. That can leave one cell's modulus a fifth too high. The moduli are Voigt's averages, an upper bound. Neighbours are counted within 0.4 Å of the sum of their covalent radii but not across four-membered rings, and their means are over the atoms. The mean bond length averages each kind of bond's median. The formation energy is from the elements' crystals and molecules, whose runs had their own cutoff and k-meshes, with no correction. The electrons' responses are plain r²SCAN's. The spectrum is of independent electrons on a finer mesh, with the empty bands raised by HSE06's shift. Tauc's line is fitted where α is 100,000 to 400,000 per cm. The index is at 1550 nm, from that spectrum alone. The index leaves out the defects' absorption, below the Tauc gap or under 0.25 eV in r²SCAN. A nearly gapless cell's index can be a fifth from the others'.", "check_against_measurements": {"summary": "Against measurements on chalcogenide films and glasses, this method's mean error, and its root-mean-square error in a change, were: density 3% low and 4% (32 cases, and 1 with no value); Young's modulus 14% low and 20% (32 cases); index 7% high and 11% (18 cases); dielectric constant κ 4% high and 24% (8 cases, and 2 with no value); Tauc gap 22% low and 29% (27 cases). Over amorphous materials of all sorts, they were 1% high and 2% for 50 bond lengths, and 1% high and 13% for 53 coordination numbers. Between like materials the Tauc gap did no better than predicting no change. There were too few cases to judge dielectric constant κ. No formation energy or thermal conductivity was compared.", "properties": {"density": {"bar": "met", "least_change_taken_as_resolved": "10%"}, "Young's modulus": {"bar": "missed, with an error in a change of 20%, against a bar of 13% and 44% for predicting no change", "least_change_taken_as_resolved": "22%"}, "refractive index": {"bar": "missed, with an error in a change of 11%, against a bar of 3.5% and 22% for predicting no change", "least_change_taken_as_resolved": "13%"}, "mean bond length": {"bar": "missed, with an error in a change of 2.7% among films, against a bar of 2% and 22% for predicting no change", "least_change_taken_as_resolved": "4%"}, "mean coordination number": {"bar": "missed, with an error in a change of 13% (15% among films), against a bar of 10% and 69% for predicting no change", "least_change_taken_as_resolved": "17%"}}, "failed": {"Tauc gap, between like materials": "an error in a change of 29%, against a bar of 9% and 24% for predicting no change"}}, "atoms_in_the_cell": {"As": 14, "Ge": 50, "Se": 10, "Te": 26}, "density_g_per_cm3": 5.329, "youngs_modulus_gpa": 36.298, "mean_coordination": 3.14, "mean_bond_length_angstrom": 2.576, "formation_energy_ev_per_atom": 0.061, "refractive_index": 4.781, "tauc_gap_ev": 0.309, "bulk_modulus_gpa": 25.931, "shear_modulus_gpa": 14.328, "hse06_gap_between_levels_at_gamma_ev": 0.618, "failures": ["It gave no response to a field. Its ε∞ was very uneven or far too large, as a level in the gap can make it, and is left out."], "structure_from_the_learned_potential": {"cubic_cell_side_angstrom": 14.022, "positions_angstrom": {"As": [[3.531, 3.847, 11.254], [8.917, 1.039, 13.675], [6.951, 13.811, 0.477], [12.1, 12.297, 13.007], [10.559, 6.001, 6.229], [5.813, 2.745, 11.468], [7.442, 3.899, 1.18], [6.788, 1.496, 7.443], [9.996, 13.716, 6.838], [11.23, 9.965, 12.973], [11.947, 8.728, 2.542], [12.769, 1.395, 14.011], [7.241, 8.546, 6.848], [8.605, 4.818, 9.346]], "Ge": [[7.82, 13.332, 8.101], [12.699, 2.726, 8.812], [5.727, 5.577, 1.879], [9.949, 13.331, 12.219], [7.857, 8.14, 13.796], [1.862, 1.155, 8.642], [1.6, 6.247, 6.262], [2.862, 13.774, 1.025], [10.426, 3.853, 7.848], [11.435, 0.267, 8.766], [13.091, 9.106, 0.374], [5.471, 10.377, 2.405], [6.142, 1.875, 1.521], [10.147, 3.86, 12.979], [13.901, 4.461, 12.56], [1.334, 4.285, 2.787], [12.556, 2.776, 4.881], [9.59, 10.71, 8.485], [6.456, 6.4, 12.667], [10.213, 10.074, 1.338], [5.989, 0.271, 12.179], [8.658, 6.661, 7.682], [8.648, 8.851, 4.816], [11.324, 6.291, 2.133], [6.662, 3.254, 9.13], [0.245, 8.192, 7.339], [2.817, 3.364, 8.971], [11.744, 7.948, 7.239], [7.555, 4.201, 12.694], [9.116, 1.964, 6.833], [3.052, 11.391, 11.187], [6.37, 13.33, 4.193], [4.18, 9.264, 4.242], [4.451, 5.967, 4.018], [1.71, 2.631, 12.57], [2.753, 10.91, 5.53], [9.408, 6.622, 3.905], [6.876, 12.664, 10.413], [2.303, 7.632, 11.767], [0.945, 11.561, 9.83], [11.344, 12.336, 1.373], [2.843, 9.758, 13.002], [4.547, 12.65, 2.641], [2.138, 12.036, 7.676], [8.037, 10.365, 2.832], [5.241, 7.647, 5.752], [3.807, 6.312, 9.583], [0.364, 0.441, 1.692], [8.561, 2.629, 4.569], [10.711, 0.699, 1.262]], "Se": [[2.766, 12.917, 4.223], [6.289, 1.769, 4.02], [2.72, 7.561, 3.388], [3.543, 7.84, 7.446], [0.596, 1.996, 3.566], [12.897, 3.719, 0.64], [7.238, 7.456, 2.087], [9.788, 0.938, 10.488], [4.8, 4.345, 7.933], [8.518, 11.48, 11.704]], "Te": [[10.181, 6.535, 13.615], [13.351, 5.343, 4.438], [13.246, 12.571, 3.102], [0.459, 6.88, 13.623], [10.566, 2.884, 2.861], [0.874, 5.056, 8.657], [0.451, 8.928, 9.996], [7.529, 4.992, 4.917], [0.329, 1.13, 10.747], [0.246, 10.13, 5.572], [5.294, 10.594, 10.06], [3.974, 13.75, 8.605], [1.206, 10.654, 0.804], [8.778, 12.844, 3.431], [3.152, 3.932, 4.868], [11.858, 4.532, 10.86], [6.227, 11.929, 6.426], [5.338, 10.032, 13.837], [6.242, 7.226, 10.253], [10.702, 10.079, 5.941], [3.63, 2.317, 1.084], [10.231, 8.154, 9.427], [3.393, 13.768, 12.333], [4.15, 6.02, 13.842], [11.906, 11.749, 9.406], [0.5, 13.982, 6.805]]}}, "structure_relaxed_by_dft": {"cubic_cell_side_angstrom": 13.99, "positions_angstrom": {"As": [[3.569, 3.827, 11.332], [8.893, 1.037, 13.607], [6.905, 13.792, 0.391], [12.041, 12.212, 13.019], [10.401, 6.114, 6.256], [5.844, 2.756, 11.396], [7.424, 3.849, 1.173], [6.914, 1.584, 7.311], [10.135, 13.783, 6.694], [11.182, 9.911, 12.991], [11.876, 8.72, 2.58], [12.804, 1.29, 13.982], [7.163, 8.681, 6.769], [8.611, 4.844, 9.314]], "Ge": [[7.911, 13.341, 7.891], [12.723, 2.633, 8.781], [5.727, 5.529, 1.911], [9.92, 13.248, 12.175], [7.898, 8.136, 13.817], [1.928, 1.196, 8.45], [1.537, 6.126, 6.294], [2.709, 13.665, 1.036], [10.478, 4.002, 7.779], [11.455, 0.24, 8.753], [13.058, 9.023, 0.432], [5.437, 10.364, 2.366], [6.035, 1.882, 1.436], [10.129, 3.776, 12.914], [13.959, 4.351, 12.463], [1.275, 4.241, 2.902], [12.39, 2.786, 4.974], [9.308, 10.687, 8.845], [6.514, 6.406, 12.661], [10.136, 10.037, 1.368], [5.958, 0.273, 12.059], [8.534, 6.778, 7.768], [8.635, 8.915, 4.817], [11.313, 6.249, 2.155], [6.731, 3.249, 9.068], [0.213, 8.145, 7.326], [2.883, 3.379, 9.012], [11.657, 8.019, 7.28], [7.556, 4.184, 12.676], [9.253, 2.059, 6.701], [3.021, 11.323, 11.128], [6.336, 13.29, 4.056], [4.134, 9.199, 4.143], [4.396, 5.905, 4.02], [1.822, 2.409, 12.488], [2.796, 10.839, 5.563], [9.351, 6.688, 3.866], [6.914, 12.746, 10.237], [2.258, 7.512, 11.717], [0.856, 11.548, 9.844], [11.222, 12.33, 1.448], [2.872, 9.677, 12.964], [4.446, 12.606, 2.581], [2.15, 12.0, 7.72], [7.982, 10.37, 2.858], [5.259, 7.642, 5.677], [3.958, 6.38, 9.485], [0.302, 0.417, 1.857], [8.567, 2.656, 4.427], [10.701, 0.751, 1.259]], "Se": [[2.76, 12.897, 4.283], [6.235, 1.752, 3.925], [2.678, 7.488, 3.282], [3.591, 7.798, 7.407], [0.46, 1.993, 3.741], [13.075, 3.583, 0.654], [7.24, 7.41, 2.108], [9.743, 0.882, 10.444], [4.862, 4.409, 7.951], [8.448, 11.416, 11.595]], "Te": [[10.191, 6.438, 13.667], [13.307, 5.328, 4.635], [13.102, 12.476, 3.221], [0.43, 6.804, 13.622], [10.625, 2.99, 2.742], [0.872, 5.013, 8.733], [0.437, 8.875, 10.0], [7.53, 5.001, 4.886], [0.362, 1.088, 10.573], [0.223, 10.121, 5.614], [5.293, 10.696, 9.898], [4.061, 13.813, 8.267], [1.215, 10.572, 0.819], [8.828, 12.774, 3.568], [3.133, 3.865, 4.964], [11.829, 4.431, 10.817], [6.171, 11.979, 6.328], [5.394, 10.045, 13.753], [6.319, 7.341, 10.275], [10.553, 10.195, 6.08], [3.496, 2.287, 1.124], [10.171, 8.146, 9.529], [3.413, 13.709, 12.295], [4.195, 6.076, 13.841], [11.814, 11.651, 9.355], [0.423, 13.891, 6.759]]}}, "run_times": ["melt and quench on a learned NEP in LAMMPS, and an anneal on PET-MAD-S 1.6, 6 runs (100 atoms): 1,113 to 1,326 s each on 4 vCPUs (AMD EPYC).", "r²SCAN+rVV10 relaxation in VASP, 6 runs (100 atoms): 490 to 1,081 s each on 16 vCPUs (AMD EPYC, Intel Xeon).", "r²SCAN response to a field in VASP, 3 runs (100 atoms): 1,694 to 3,841 s each on 16 vCPUs (AMD EPYC, Intel Xeon).", "r²SCAN+rVV10 force constants in VASP, 3 runs (100 atoms): 385 to 641 s each on 16 vCPUs (AMD EPYC, Intel Xeon).", "r²SCAN+rVV10 elastic constants in VASP, 6 runs (100 atoms): 614 to 962 s each on 16 vCPUs (AMD EPYC, Intel Xeon).", "HSE06 levels in VASP, 4 runs (100 atoms): 155 to 221 s each on 16 vCPUs (AMD EPYC, Intel Xeon).", "r²SCAN optical spectrum in VASP, 4 runs (100 atoms): 437 to 682 s each on 16 vCPUs (AMD EPYC).", "r²SCAN response to a field in VASP, with no result: 71 s on 16 vCPUs (Intel Xeon)."]}